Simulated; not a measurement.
{"fragment": "AlF", "formula": "AlF", "face": "Mo(110)", "about": "Part of a network of reactions for the thermal atomic layer deposition of Mo on itself. The slab was cut from the crystal at rev-vdW-DF2's lattice (a = 3.149 Å), and is 6.7 Å thick, with its lowest 50% of atoms held. In rev-vdW-DF2's tests of this slab with Cl, CO and an adatom, a finer k-mesh than the energies' moved an energy of adsorption by up to 0.03 eV (1.5%), a wider cell (where the site was the same) by 0.02 eV (0.8%), and more held layers by 0.02 eV (0.9%), where the percentages are of those energies' mean size. ", "method": "Plane-wave PAW DFT. rev-vdW-DF2 made the structures and vibrations, from starts that learned potentials proposed, and r²SCAN+rVV10, optB88-vdW and RPBE are single points on those structures. optB88-vdW is close kin to rev-vdW-DF2, so their agreement shows little, and RPBE has no dispersion, so it binds large fragments too weakly. A star marks what is adsorbed. Each fragment is alone in its cell on a clean face, where a film that grows is crowded and rough. Energies are electronic, with no zero-point energy unless they say so. The slab is Mo64, with its lowest 32 atoms held, in a cell of 1.12 nm² by 22.5 Å, with a dipole correction. Its k-mesh is 2×2 shifted for structures and 3×3 for energies, which are extrapolated from a Gaussian smearing of 0.2 eV. Each energy had a search for lower electronic states. rev-vdW-DF2's also tested for a magnet, and the other methods have spin only where it found one. Free molecules and solids were relaxed in rev-vdW-DF2 too, in cells and meshes of their own, and each method has one cutoff for them and the slab. Atoms count as bonded within 1.22 times the sum of their covalent radii plus 0.1 Å, and hollows of different stacking aren't told apart. Wavenumbers are with the slab held still, so by the reduced mass the stretch of a bond to one of its atoms is too low, by up to about half where that atom is much the lighter.", "search": "The learned potential PET-MAD relaxed 40 starts, which were made by docking it at random sites. It then tried 16 changes to the lowest. Another learned potential relaxed 48 more starts. DFT relaxed 1 of the proposed structures.", "known_errors": ["Against 9 binding energies of H, O and small molecules on Ru, Rh and Ir, derived from measurements, the mean absolute error was 0.33 eV (29% of the mean size) in rev-vdW-DF2, 0.49 (43%) in r²SCAN+rVV10, 0.33 (29%) in optB88-vdW and 0.29 (25%) in RPBE. In rev-vdW-DF2, all of them were too strong. RPBE's error is mostly that of NH₃ and two alkanes, which it binds too weakly or not at all. In rev-vdW-DF2, 7 differences between them of over 0.2 eV (0.61 on average) were 25% off, and 100% had the right sign. So rev-vdW-DF2 missed our pass mark (0.2 eV and 25%, with differences under 50% off and 85% right in sign). Trends between faces are barely tested. No measured case had a halogen, a precursor or a large ligand, or was on Mo or a compound.", "In all 26 whole reactions that were checked against tabulated enthalpies (of metal halides, carbonyls and RuO₄), all four methods put the way from the gaseous precursor to the film too far uphill, by a mean 1.6 to 1.9 eV a molecule (47% to 57% of the mean size). Their spread doesn't show this error, and how it's shared among the steps is unknown.", "A random 75 early fragments were searched again, about three times as hard and from another seed. In rev-vdW-DF2 that found a state over 0.1 eV lower (3% of a mean formation energy) in 6 of them, by at most 0.8 eV. The larger ones among them had had about 50 to 65 starts on PET-MAD, where later ones have 112."], "adsorption_energy_eV": {"reaction": "AlF(g) → AlF*", "rev-vdW-DF2": -2.54, "r²SCAN+rVV10": -3.03, "optB88-vdW": -2.49, "RPBE": -2.29, "range": "0.74 eV, 29% of their mean size (0.54 eV without RPBE)", "signs": "agree"}, "formation_energy_eV": {"reaction": "Al(solid) + HF(g) → AlF* + 0.5 H2(g)", "rev-vdW-DF2": -2.48, "r²SCAN+rVV10": -2.57, "optB88-vdW": -2.64, "RPBE": -2.24, "range": "0.40 eV, 16% of their mean size (0.16 eV without RPBE)", "signs": "agree"}, "desorption": {"about": "Whole, by detailed balance with an ideal gas, assuming that every collision sticks with no barrier, on 15 sites a nm². It may react sooner. The adsorbate's atoms vibrate harmonically on a rigid slab, with imaginary modes and those under 50 cm⁻¹ raised to that, which understates the entropy of what is loosely bound.", "°C": [200, 300, 400], "rev-vdW-DF2_zero_point_change_on_adsorbing_eV": 0.04, "free_energy_of_adsorption_at_10_Pa_eV": {"rev-vdW-DF2": [-1.4, -1.17, -0.95], "r²SCAN+rVV10": [-1.89, -1.66, -1.44], "optB88-vdW": [-1.35, -1.12, -0.9], "RPBE": [-1.15, -0.93, -0.71]}, "log10_rate_constant_per_s": {"rev-vdW-DF2": [-10.8, -6.3, -3.1], "r²SCAN+rVV10": [-16.0, -10.6, -6.8], "optB88-vdW": [-10.3, -5.8, -2.7], "RPBE": [-8.2, -4.1, -1.3], "range": [7.8, 6.5, 5.5], "range_without_RPBE": [5.7, 4.8, 4.1]}}, "in_rev-vdW-DF2": {"bonded": "Al to 4 Mo", "bonds_to_the_slab_Å": {"Al1–Mo(s)": [2.63, 2.63, 2.98, 2.98]}, "own_bonds_Å": {"Al1–F2": 1.66}, "bader_charge_e": 0.32, "bader_charges_e": {"Al1": 1.2, "F2": -0.88}, "work_function_eV": {"clean": 4.84, "with_it": 5.38}, "d_band_centre_of_the_bonded_atoms_when_clean_eV": -0.21, "largest_move_of_a_slab_atom_Å": 0.06, "wavenumbers_cm-1": "59 79 122 155 216 810", "structure_Å": "Al1 0.00 0.00 2.07; F2 0.00 0.00 3.73; Mo(s) -0.93 -1.32 -0.01; Mo(s) -1.80 1.27 0.06; Mo(s) 1.80 -1.28 0.06; Mo(s) 0.93 1.31 -0.02"}, "run_times": ["a search for a fragment's poses with the learned potential PET-MAD (66 atoms): 175 s on 16 vCPUs (Intel Xeon).", "relaxations with a learned potential, and not DFT (66 atoms): 5 s on one shared H100.", "rev-vdW-DF2 relaxation of a slab, 2 runs (64 to 66 atoms): 29 to 57 s each on 16 vCPUs (AMD EPYC).", "rev-vdW-DF2 single point on a slab, with a search for lower electronic states, 3 runs (64 to 66 atoms): 19 to 260 s each on 16 vCPUs (AMD EPYC).", "r²SCAN+rVV10 single point on a slab, with a search for lower electronic states, 2 runs (64 to 66 atoms): 123 to 144 s each on 16 vCPUs (AMD EPYC).", "optB88-vdW single point on a slab, with a search for lower electronic states, 2 runs (64 to 66 atoms): 37 to 75 s each on 16 vCPUs (AMD EPYC, Intel Xeon).", "RPBE single point on a slab, with a search for lower electronic states, 2 runs (64 to 66 atoms): 32 to 36 s each on 16 vCPUs (AMD EPYC).", "rev-vdW-DF2 force constants of an adsorbate by finite differences in the DFT code (66 atoms): 564 s on 16 vCPUs (Intel Xeon)."]}